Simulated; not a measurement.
{"formula": "Co2MnSi0.5Sn0.5", "space_group": "Fm-3m", "property": "random alloy", "of": {"alloy": "Co2MnSi1-xSnx", "x": 0.5}, "method": {"name": "r²SCAN on a special quasirandom cell of 64 atoms, at 0 K and without the entropy of mixing", "program": "The DFT code, and icet 4.0 for the arrangement", "known_error": "We have no test on such alloys, and in our tests on eight alloys of two metals, the mixing energy missed the measured or fitted one by 17 meV per atom on average, and by 48 in Cu–Au."}, "notes": ["In our tests on metals, r²SCAN made strong magnets' moments 14% too large on average, and gave moments to many that have no magnetic order, which can also shift a mixing energy.", "The distances are means over each shared site's 8 nearest atoms.", "r²SCAN puts the magnetic metals Cr, Fe and Co too low in energy beside many of their compounds, so one that has been made can seem unstable, most of all where that element is among its competing phases. In our tests, the formation energies of CoSb, Co₂P, Zr₂Co, HfCo₂, FeGe, FeSi and Cr₃Si lay about 0.1 to 0.2 eV per atom above measured ones, but those of Pt's alloys with Cr or Fe (CrPt₃, FePt, FePt₃ and Fe₃Pt) lay about as far below. r²SCAN puts grey tin, the reference for Sn, about 0.1 eV per atom too far below white tin, the metal (against the real difference in Mehl et al., arXiv:2010.07168). So a metal's formation energy can be about 0.1 eV too high for each Sn atom, as our fit to measured intermetallics also finds, with a wide scatter. That changes its energy above the hull only where elemental Sn is a competing phase."], "structure": {"cell": {"a": 5.771}, "sites": [["Co", "8c", 0.25, 0.25, 0.25], ["Mn", "4a", 0, 0, 0], [{"Si": 0.5, "Sn": 0.5}, "4b", 0.5, 0.5, 0.5]], "relaxed_in": "r²SCAN", "starting_structure": "one between the relaxed Co2MnSi and Co2MnSn, both begun in the structure of Co2MnSi, which is a calculated one from the Materials Project"}, "values": {"mixing_energy_meV_per_atom": 28.6, "interaction_parameter_eV_per_shared_site": 0.458, "formation_energy_eV_per_atom": -0.283, "net_spin_moment_μB_per_atom": 1.26, "mean_sizes_of_spin_moments_in_atomic_spheres_μB": {"Co": 1.05, "Mn": 3.19, "Si": 0.07, "Sn": 0.05}, "density_g_per_cm3": 8.51, "volume_Å3_per_atom": 12.01, "volume_above_vegards_law_percent": 0.2, "mean_nearest_neighbour_distances_Å": {"Co–Si": 2.44, "Co–Sn": 2.56}}, "ground_state": {"method": "r²SCAN", "program": "dft", "energy_above_hull_meV_per_atom": 29}, "notes_on_the_results": {"notes": ["The mixing energy takes the end members on the cell's own k-points, and would be 28.5 meV per atom with them on their usual meshes. In our tests on small cells of metals, the k-points left errors of up to 4 meV per atom in the mixing energy.", "The cell's spins were started in the ferromagnetic order that was found for Co2MnSn, but any on Si as they lie in Co2MnSi. No other start was tried, so a lower state may exist, and a real alloy's spins may be disordered. The mixing energy is taken from each end member's own lowest state, which for Co2MnSi is ferromagnetic.", "The structure is the supercell's average, in Co2MnSi's symmetry, and the atoms lie up to 0.15 Å from its sites. A learned potential took the relaxation's first steps, and DFT finished it.", "The formation energy is relative to ferromagnetic fcc Co (lower in r²SCAN than its usual form), antiferromagnetic δ-Mn (lower in r²SCAN than its usual form), diamond Si and grey Sn."]}, "run_times": {"this_property": ["r²SCAN single point, 6 runs (spin-polarised): from 3 s (4 atoms, 6×6×6 k-mesh) to 57 s (16 atoms, 256 k-points, light settings) on 4 vCPUs, summing to 94 s.", "r²SCAN single point (8 atoms, 1,323 k-points, spin-polarised): 3 s on one H100 GPU.", "r²SCAN single point (8 atoms, 1,323 k-points, spin-polarised): 7 s on 16 vCPUs (AMD EPYC).", "r²SCAN relaxation, 3 runs (spin-polarised): from 8 s (4 atoms, 1,024 k-points, 5 steps) to 31 s (8 atoms, 490 k-points, 11 steps) on 4 vCPUs, summing to 52 s.", "r²SCAN relaxation, 2 runs (spin-polarised): 6 s (4 atoms, 17×17×17 k-mesh, 4 steps) and 6 s (8 atoms, 500 k-points, 6 steps) on 16 vCPUs (AMD EPYC).", "r²SCAN single point, 3 runs (spin-polarised, light settings): from 11 s (4 atoms, 1,024 k-points) to 76 s (8 atoms, 512 k-points) on 4 vCPUs, summing to 1.7 min.", "r²SCAN single point with band energies, 2 runs (4 atoms, 17×17×17 k-mesh, spin-polarised): 7 s (bands at 12 k-points) and 10 s (bands at 177 k-points) on 4 vCPUs (AMD EPYC 9R45).", "The learned potential PET-OMat, first guess at the structure, which DFT may not use (4 atoms): 9 s on 4 vCPUs (Intel Xeon).", "r²SCAN single point, 11 runs (spin-polarised): from 5 s (4 atoms, 6×6×6 k-mesh) to 16 s (8 atoms, 864 k-points) on 4 vCPUs (AMD EPYC), summing to 99 s.", "r²SCAN single point, 3 runs (spin-polarised): from 12 s (16 atoms, 256 k-points, light settings) to 8.6 min (64 atoms, 5×5×5 k-mesh) on 16 vCPUs (AMD EPYC), summing to 9.1 min.", "r²SCAN relaxation (4 atoms, 9×9×9 k-mesh, spin-polarised, 4 steps): 8 s on 4 vCPUs (AMD EPYC).", "r²SCAN relaxation, 5 runs (spin-polarised): from 9 s (4 atoms, 16×16×16 k-mesh, 4 steps) to 7.8 min (64 atoms, 4×4×4 k-mesh, 4 steps) on 16 vCPUs (AMD EPYC), summing to 8.7 min.", "r²SCAN single point with band energies (4 atoms, 16×16×16 k-mesh, bands at 145 k-points, spin-polarised): 14 s on 4 vCPUs (AMD EPYC).", "The learned potential PET-OMat, relaxations of the shaken end members, with the choice of their supercell (64 atoms): 19 s on 4 vCPUs (Intel Xeon).", "icet and the learned potential PET-OMat, search for a special quasirandom structure, and its relaxation to start DFT from (64 atoms): 25 s on 4 vCPUs (Intel Xeon).", "Together these used 5.3 vCPU-hours and 3 s of an H100.", "Its runs, timed or not, include those on its pure end members."]}}